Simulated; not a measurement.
{"formula": "Li2AgIBr2", "space_group": "Cmc2_1", "property": "spin–orbit splittings at the band edges", "method": {"name": "r²SCAN with spin–orbit coupling", "program": "dft", "known_error": "In our tests on 11 semiconductors with no atom heavier than tellurium, r²SCAN's split-off energies were typically 5% under the measured ones (in Carrier and Wei, arXiv:cond-mat/0403409), while its gaps are usually too narrow, and its spin splittings have had only one test against measurement (Sakano et al., arXiv:1205.3005)."}, "notes": ["The bands, and so the gap, were made self-consistent with spin–orbit coupling, with no atom moved.", "Coordinates of k are in the reciprocal axes of the conventional cell.", "The remaining notes are on the crystal's structure and ground state.", "r²SCAN+rVV10 puts Cu's and Ag's filled d levels too high, so such a compound's gap is typically 1 to 2 eV too narrow, and can close.", "With spin–orbit coupling a gap in r²SCAN+rVV10 is usually too narrow, so it needn't be nearer the real one than the gap without."], "values": {"r²SCAN_gap_without_the_coupling_eV": 3.53, "r²SCAN_gap_with_the_coupling_eV": 3.42, "valence_top_at": "near k = (0.04, 0.04, 0)", "conduction_bottom_at": "Γ", "valence_spin_splitting_meV": 14, "valence_spin_splitting_coefficient_α_eV_Å": 0.21, "conduction_spin_splitting_meV": 0, "conduction_spin_splitting_coefficient_α_eV_Å": 0.06}, "structure": {"cell": {"a": 13.04, "b": 7.384, "c": 6.951}, "sites": [["Li", "8b", 0.1809, 0.1513, 0], ["Ag", "4a", 0, 0.3226, 0.4736], ["I", "4a", 0, 0.307, 0.8804], ["Br", "8b", 0.1777, 0.161, 0.3605]], "relaxed_in": "r²SCAN+rVV10", "starting_structure": "a calculated one from the Alexandria database"}, "ground_state": {"method": "r²SCAN+rVV10", "program": "dft", "energy_above_hull_meV_per_atom": 58, "magnetic_order": "none"}, "notes_on_the_results": {"notes": ["Without the coupling, neither edge is a threefold level that lies clear of the other bands, so no split-off energy is given.", "Spins at the valence edge: the band's two branches lie 14 meV apart. The edge lies 0.041 Å⁻¹ from Γ, where time reversal makes them meet, and 4.0 meV higher than the band there. Near Γ they part by 2αk, with a linear coefficient α of 0.21 eV Å along [0 1 0], 0.12 along [1 0 0], and next to nothing at right angles to both. The spins mix Rashba's pattern with Dresselhaus's. Their component along any one axis makes up at most 89% of their squared length, with each direction of k weighted by its splitting squared. But the spin–orbit field that splits the branches keeps less to one axis than the spins do, since they follow it more fully along some axes than along others. The field's share, which is the largest α² over the sum of α² along α's three principal axes, is 76%, and counts as the overall share. Rashba's pattern makes up 81% of the spins' squared length, with the same weights.", "Spins at the conduction edge: the band's two branches lie within 1 meV of each other. Near Γ they part by 2αk, with a linear coefficient α of 0.06 eV Å along [0 1 0], under 0.05 along [1 0 0], and next to nothing at right angles to both. The spins circle round the point at right angles to k, in Rashba's pattern. Their component along any one axis makes up at most 59% of their squared length, with each direction of k weighted by its splitting squared. Rashba's pattern makes up 99% of the spins' squared length, with the same weights."]}, "run_times": {"this_property": ["r²SCAN single point, 2 runs (12 atoms): 15 s (36 k-points) and 33 s (120 k-points) on 4 vCPUs (Intel Xeon).", "r²SCAN single point with band energies (12 atoms, 36 k-points, bands at 52 k-points): 18 s on 16 vCPUs (Intel Xeon).", "r²SCAN single point with band energies (12 atoms, 36 k-points, bands at 18 k-points): 22 s on 4 vCPUs (Intel Xeon).", "r²SCAN+SOC single point with band energies (12 atoms, 36 k-points, with a search for the band edges over many further k-points): 78 s on 16 vCPUs (Intel Xeon).", "Together these used 30 vCPU-minutes."]}}